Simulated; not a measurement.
{"formula": "BaCuSF", "space_group": "P4/nmm", "property": "formation and cohesive energy", "units": {"formation energy": "eV per atom", "cohesive energy": "eV per atom"}, "notes": ["These energies are for 0 K, without zero-point motion, and without spin–orbit coupling unless their method names it.", "The starting structure is a calculated one from the Materials Project, with 8 atoms in the primitive cell.", "A method without structure_from relaxed the crystal itself. Its time sums all of its runs on this crystal, with any search of magnetic orders. A method with structure_from starts from that ground state, whose runs its time leaves out, and so does one with relaxed_again_from, which then relaxes the crystal by its own method. Runs on elements and free atoms, which many crystals share, are mostly left out too. Machines differ, so like runs' times can differ severalfold. K-points are counted before symmetry."], "calculated": {"the local density approximation": [{"method": "LDA", "program": "our DFT code", "notes": ["Its PAW files were made for PBE, and in tests two programs' LDA formation energies typically differed by 0.01 eV per atom, and by 0.02 in oxides."], "values": {"formation energy": -2.215}, "vCPU_hours": 0.031, "longest_run": "Our DFT code, LDA single point with band energies (8 atoms, 64 k-points, bands at 63 k-points): 7 s on 4 vCPUs (AMD EPYC)"}], "GGAs": [{"method": "BLYP", "program": "our DFT code", "values": {"formation energy": -2.118}, "vCPU_hours": 0.034, "longest_run": "Our DFT code, BLYP single point with band energies (8 atoms, 64 k-points, bands at 58 k-points): 9 s on 4 vCPUs (AMD EPYC)"}, {"method": "PBE", "program": "VASP 6.6.1", "values": {"formation energy": -2.055}}, {"method": "PBE", "program": "our DFT code", "values": {"formation energy": -2.054}, "vCPU_hours": 0.031, "longest_run": "Our DFT code, PBE relaxation (8 atoms, 64 k-points, 6 steps): 8 s on 4 vCPUs (AMD EPYC)"}, {"method": "PBEsol", "program": "our DFT code", "values": {"formation energy": -2.099}, "vCPU_hours": 0.031, "longest_run": "Our DFT code, PBEsol relaxation (8 atoms, 64 k-points, 6 steps): 7 s on 4 vCPUs (AMD EPYC)"}, {"method": "PBEsol", "program": "VASP 6.6.1", "values": {"formation energy": -2.1}}, {"method": "revPBE", "program": "our DFT code", "values": {"formation energy": -1.969}, "vCPU_hours": 0.033, "longest_run": "Our DFT code, revPBE single point (8 atoms, 256 k-points): 7 s on 4 vCPUs (AMD EPYC)"}, {"method": "RPBE", "program": "our DFT code", "values": {"formation energy": -1.965}, "vCPU_hours": 0.032, "longest_run": "Our DFT code, RPBE relaxation (8 atoms, 64 k-points, 6 steps): 7 s on 4 vCPUs (AMD EPYC)"}], "GGAs with dispersion forces": [{"method": "BEEF-vdW", "program": "VASP 6.6.1", "values": {"formation energy": -2.135}}, {"method": "optB86b-vdW", "program": "VASP 6.6.1", "values": {"formation energy": -2.182}}, {"method": "optB88-vdW", "program": "VASP 6.6.1", "values": {"formation energy": -2.229}}, {"method": "PBE+D3", "program": "our DFT code", "values": {"formation energy": -2.101}, "vCPU_hours": 0.032, "longest_run": "Our DFT code, PBE+D3 single point with band energies (8 atoms, 64 k-points, bands at 63 k-points): 7 s on 4 vCPUs (AMD EPYC)"}, {"method": "rev-vdW-DF2", "program": "VASP 6.6.1", "values": {"formation energy": -2.171}}, {"method": "revPBE+D3", "program": "our DFT code", "values": {"formation energy": -2.055}, "vCPU_hours": 0.036, "longest_run": "Our DFT code, revPBE+D3 single point with band energies (8 atoms, 64 k-points, bands at 63 k-points): 10 s on 4 vCPUs (AMD EPYC)"}, {"method": "rVV10", "program": "VASP 6.6.1", "values": {"formation energy": -2.159}}, {"method": "vdW-DF-cx", "program": "VASP 6.6.1", "values": {"formation energy": -2.154}}, {"method": "vdW-DF2", "program": "VASP 6.6.1", "values": {"formation energy": -2.25}}, {"method": "vdW-DF3-opt2", "program": "VASP 6.6.1", "values": {"formation energy": -2.188}}], "meta-GGAs": [{"method": "LAK", "program": "VASP 6.6.1", "values": {"formation energy": -2.322}}, {"method": "MS2", "program": "VASP 6.6.1", "values": {"formation energy": -2.077}}, {"method": "revTPSS", "program": "VASP 6.6.1", "notes": ["In our tests this functional took one or more elements, which it isn't run on, to energies that seem too low by over 0.1 eV per atom. A compound could do the same."], "values": {"formation energy": -2.042}}, {"method": "r²SCAN", "program": "our DFT code", "values": {"formation energy": -2.282, "cohesive energy": 4.72}, "vCPU_hours": 0.049, "longest_run": "Our DFT code, r²SCAN single point with band energies (8 atoms, 64 k-points, bands at 63 k-points): 12 s on 4 vCPUs (Intel Xeon 6975P-C)"}, {"method": "r²SCAN", "program": "VASP 6.6.1", "values": {"formation energy": -2.289, "cohesive energy": 4.71}}, {"method": "r²SCAN", "program": "ABINIT 10.8.3", "notes": ["With this program's PAW files, the formation energies of some oxides, nitrides and fluorides lay 0.04 to 0.07 eV per atom from another program's in tests."], "values": {"formation energy": -2.256}}, {"method": "r²SCAN+D3", "program": "our DFT code", "values": {"formation energy": -2.3}, "vCPU_hours": 0.041, "longest_run": "Our DFT code, r²SCAN+D3 single point with band energies (8 atoms, 64 k-points, bands at 63 k-points): 11 s on 4 vCPUs (AMD EPYC)"}, {"method": "r²SCAN+D4", "program": "our DFT code", "values": {"formation energy": -2.291}, "vCPU_hours": 0.037, "longest_run": "Our DFT code, r²SCAN+D4 single point with band energies (8 atoms, 64 k-points, bands at 63 k-points): 8 s on 4 vCPUs (AMD EPYC)"}, {"method": "r²SCAN+rVV10", "program": "our DFT code", "values": {"formation energy": -2.315, "cohesive energy": 4.9}, "vCPU_hours": 0.041, "longest_run": "Our DFT code, r²SCAN+rVV10 single point with band energies (8 atoms, 64 k-points, bands at 63 k-points): 12 s on 4 vCPUs (AMD EPYC)"}, {"method": "r²SCAN-L", "program": "VASP 6.6.1", "notes": ["In our tests this functional took one or more elements, which it isn't run on, to energies that seem too low by over 0.1 eV per atom. A compound could do the same."], "values": {"formation energy": -2.194}}, {"method": "SCAN", "program": "VASP 6.6.1", "values": {"formation energy": -2.287}}], "hybrid functionals": [{"method": "B3LYP", "program": "our DFT code", "values": {"formation energy": -2.307}, "vCPU_hours": 0.34, "longest_run": "Our DFT code, B3LYP relaxation (8 atoms, 36 k-points, 6 steps): 48 s on 16 vCPUs (Intel Xeon)"}, {"method": "HSE06", "program": "our DFT code", "values": {"formation energy": -2.239}, "vCPU_hours": 0.23, "longest_run": "Our DFT code, HSE06 relaxation (8 atoms, 36 k-points, 5 steps): 21 s on 16 vCPUs (AMD EPYC)"}, {"method": "HSE06+D3", "program": "our DFT code", "values": {"formation energy": -2.313}, "vCPU_hours": 0.23, "longest_run": "Our DFT code, HSE06+D3 relaxation (8 atoms, 36 k-points, 5 steps): 29 s on 16 vCPUs (Intel Xeon)"}, {"method": "HSEsol", "program": "our DFT code", "values": {"formation energy": -2.278}, "vCPU_hours": 0.58, "longest_run": "Our DFT code, HSEsol relaxation (8 atoms, 36 k-points, 7 steps): 95 s on 16 vCPUs (Intel Xeon)"}, {"method": "PBE0", "program": "our DFT code", "values": {"formation energy": -2.261}, "vCPU_hours": 0.3, "longest_run": "Our DFT code, PBE0 relaxation (8 atoms, 36 k-points, 5 steps): 39 s on 16 vCPUs (Intel Xeon)"}, {"method": "r²SCAN0", "program": "our DFT code", "values": {"formation energy": -2.422}, "vCPU_hours": 0.23, "longest_run": "Our DFT code, r²SCAN0 relaxation (8 atoms, 36 k-points, 5 steps): 22 s on 16 vCPUs (AMD EPYC)"}, {"method": "r²SCANh", "program": "our DFT code", "values": {"formation energy": -2.34}, "vCPU_hours": 0.19, "longest_run": "Our DFT code, r²SCANh relaxation (8 atoms, 36 k-points, 5 steps): 15 s on 16 vCPUs (AMD EPYC)"}]}, "without_a_value": [{"methods": ["AM05 in VASP"], "why": "It ran, and gave no value of this that we count. Its report says: Elemental S couldn't be calculated in AM05, so there is no formation energy."}, {"methods": ["OFR2 in VASP"], "why": "Our set-up doesn't run it."}]}